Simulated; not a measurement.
{"material": "amorphous SiO₂/largely crystalline HfO₂ with an oxide layer of 75% Eu and 25% La", "family": "dipole layers between amorphous silica and largely crystalline hafnia", "design": {"dopant": "Eu", "codopant": "La", "share": 25}, "added_cations_1e14_per_cm2": {"Eu": 5.44, "La": 1.81}, "method": "Learned potentials made this structure. NEP89 quenched the two films, and PET-MAD relaxed them, and then, with every mass set to 25 u, melted the middle of the stack at 5000 K, held it at 3200 K for 4.5 ps, cooled it to 1400 K in 9 ps and then to 100 K, and relaxed it. r²SCAN in VASP at 420 eV (PAW, Γ point, dipole correction) then relaxed it for up to 12 steps, towards 0.12 eV/Å. Atoms tagged 0 stayed where the potentials put them, and those tagged 2 moved as one body. A threshold shift is the vacuum step of a blank, which is the same stack with a layer of HfO₂, less this stack's. The learned potential is poor for open 4f shells, so it melted Y in place of Eu, and only the DFT relaxation tells the two apart. There Eu is trivalent, with its 4f electrons held in the core, so their levels are left out of the gap. Our DFT code has no PAW file of Eu, Gd or Yb with 4f in the core, so VASP calculated these cells. The undoped ones are our DFT code's.", "check_against_measurements": "This method missed its check: for six elements, differences between mean shifts were 0.32 V off, where 0.25 was allowed and predicting no change gives 0.44. That supports a large change's direction, and not its size. The other quantities are unchecked. No measured shift was compared for Eu.", "limits": "There is no silicon channel, gate metal or fixed charge, and the layer was put at the interface by hand. The potentials have no explicit long-range electrostatics. PET-MAD's energies favour large dipoles more than r²SCAN's do, so it probably exaggerates differences between layers. The slab's free faces can set its gap. The melt's height is fixed by an assumed volume for each oxide, which the added thickness mostly repeats.", "note": "This is one small glass. Its step scatters from glass to glass by 0.6 to 1.2 V, depending on the layer, so only the mean of many is a prediction. A state's shares are of its weight inside VASP's PAW spheres, and another division would give other shares.", "zero_of_the_shifts": "The blank only adds HfO₂ to HfO₂, which should shift nothing, yet its vacuum step lies 0.26 ± 0.05 V from that of the stack with no layer, for an unknown cause. So the zero of these shifts is unsure by about that much, and those from the blank were mostly more negative than the measured ones.", "threshold_shift_of_all_cells_V": {"mean": -0.453, "standard_error": 0.068, "cells": 128, "mean_from_the_stack_with_no_layer": -0.188}, "r2SCAN": {"vacuum_step_hafnia_less_silica_eV": 0.323, "slab_gap_eV": 3.717, "highest_filled_state_shares": {"O": 0.95, "Si": 0.0, "Hf": 0.05, "Eu": 0.0, "La": 0.0}, "lowest_empty_state_shares": {"O": 0.46, "Si": 0.32, "Hf": 0.0, "Eu": 0.2, "La": 0.02}, "threshold_shift_V": -1.12, "largest_force_left_eV_per_angstrom": 0.455, "dopants": {"Eu": {"effective_coordination_number": 5.3, "oxygen_bond_angstrom": 2.297, "share_of_its_oxygens_on_Si": 0.44, "share_of_its_oxygens_on_Hf": 0.56}, "La": {"effective_coordination_number": 5.26, "oxygen_bond_angstrom": 2.415, "share_of_its_oxygens_on_Si": 0.45, "share_of_its_oxygens_on_Hf": 0.55}}, "Si_O_Si_bridges": 40, "oxygens_on_one_Si": 16, "O_O_bonds": 0}, "structure_from_the_learned_potentials": {"cell_angstrom": [10.5, 10.5, 29.0], "elements": "O Si O O Si O O O Si O O O Si Si O O Si O O Si Si Si O O O O O O O Si Si O O Si O Si Si O Si O O O O O O O Si O O Si O Si O Si O Si O O O Si O O O Si O O Si Si O O O O O O Hf O O Hf O Hf O Hf O O Hf O O O O O O Hf O O Hf Hf O O Hf O Hf O O O O O O Hf Hf Hf O Hf O Hf Hf O Hf O O O O Hf O O O Hf Hf O O Hf O O O Hf O O Hf O O O Hf O O O O Eu Eu O O Eu O Eu O O La O O O O O La O Eu Eu", "tags": "11101001111001111000000001101101110011010000100011111010011010010000101122212222121121212211212111112211211111222112112211221221122212111222122111111111111111111111", "positions_angstrom": [[0.849, 0.299, 15.244], [10.266, 0.252, 14.031], [6.022, 6.19, 9.049], [5.727, 4.44, 7.174], [3.273, 7.808, 11.439], [9.86, 3.636, 5.774], [4.069, 10.345, 7.512], [10.268, 7.542, 12.117], [5.041, 0.666, 15.645], [6.825, 3.849, 9.555], [4.158, 8.613, 12.54], [3.89, 1.062, 5.17], [5.192, 7.603, 5.958], [7.172, 2.191, 9.698], [1.703, 3.969, 9.369], [3.279, 5.728, 8.866], [1.666, 5.554, 8.965], [2.062, 2.992, 5.523], [9.553, 6.292, 5.932], [6.739, 4.906, 8.331], [4.602, 10.347, 5.967], [10.162, 10.208, 6.4], [0.714, 2.523, 7.71], [4.682, 3.587, 5.086], [3.867, 2.398, 7.429], [0.253, 10.07, 12.641], [2.936, 8.613, 14.965], [0.279, 1.008, 5.602], [8.72, 2.048, 8.98], [8.621, 8.724, 9.284], [3.622, 2.554, 5.809], [0.835, 6.227, 10.17], [4.927, 10.281, 14.293], [4.31, 8.785, 14.139], [6.201, 0.14, 6.135], [4.479, 6.776, 8.802], [10.466, 6.038, 11.536], [0.597, 1.793, 10.16], [4.22, 1.172, 8.454], [3.126, 1.466, 9.614], [7.399, 4.626, 5.198], [4.439, 8.884, 5.26], [8.222, 4.952, 7.645], [5.248, 6.187, 5.163], [5.807, 1.443, 9.042], [1.017, 6.368, 7.639], [5.783, 4.693, 5.581], [9.318, 7.638, 8.268], [9.89, 9.355, 10.192], [2.091, 2.606, 10.223], [1.914, 8.69, 11.1], [0.337, 8.934, 11.472], [8.113, 3.72, 14.175], [8.778, 4.847, 6.098], [7.484, 2.004, 11.26], [7.301, 9.563, 6.637], [8.658, 9.953, 5.859], [2.471, 2.981, 11.711], [0.55, 4.951, 12.576], [10.303, 7.266, 7.023], [4.517, 5.244, 14.784], [10.142, 0.188, 7.954], [4.367, 7.405, 7.328], [5.817, 6.216, 14.641], [7.586, 9.566, 8.24], [0.325, 8.695, 6.369], [10.347, 1.604, 8.721], [0.586, 2.57, 6.094], [6.481, 6.083, 13.188], [6.732, 8.081, 6.235], [7.67, 8.098, 10.395], [4.263, 7.763, 10.079], [8.775, 9.376, 21.9], [5.275, 6.654, 22.099], [1.776, 8.128, 23.485], [6.89, 5.281, 20.241], [3.517, 1.732, 23.908], [0.022, 0.291, 22.378], [5.268, 4.124, 21.902], [0.022, 5.54, 22.386], [5.088, 5.121, 18.161], [5.277, 8.127, 23.489], [3.564, 5.268, 20.258], [0.028, 5.209, 20.25], [7.023, 0.29, 22.386], [5.279, 0.004, 18.514], [7.021, 1.729, 23.914], [10.493, 10.423, 20.311], [0.025, 9.423, 23.852], [1.773, 6.653, 22.097], [7.216, 2.752, 19.646], [8.942, 3.952, 19.758], [1.772, 1.404, 22.093], [6.894, 5.961, 15.897], [8.769, 2.876, 23.49], [1.657, 9.237, 19.782], [0.018, 8.424, 16.357], [3.44, 0.019, 20.268], [6.968, 1.163, 18.372], [2.352, 3.52, 15.105], [1.77, 2.875, 23.486], [7.028, 9.423, 23.862], [8.442, 7.618, 17.931], [1.944, 5.352, 18.217], [3.525, 6.984, 23.908], [8.106, 2.535, 16.672], [5.231, 2.46, 18.063], [5.289, 3.805, 19.758], [8.316, 4.466, 16.032], [3.535, 6.602, 18.699], [0.022, 1.729, 23.91], [3.523, 5.54, 22.384], [8.774, 6.654, 22.098], [3.55, 1.202, 18.591], [1.786, 3.93, 19.65], [8.772, 1.406, 22.096], [6.892, 6.493, 18.595], [7.064, 7.986, 20.023], [3.527, 9.426, 23.86], [0.026, 6.981, 23.913], [8.368, 5.009, 18.137], [8.842, 9.191, 19.767], [5.28, 9.374, 21.904], [5.273, 1.402, 22.1], [0.027, 2.984, 19.015], [8.776, 8.127, 23.486], [7.022, 5.539, 22.387], [2.148, 7.936, 17.886], [3.467, 8.012, 20.112], [3.522, 0.29, 22.383], [7.013, 4.172, 23.863], [1.779, 9.375, 21.899], [3.673, 0.548, 16.49], [5.269, 2.878, 23.488], [7.101, 0.066, 20.222], [1.82, 0.023, 18.164], [5.292, 9.064, 19.866], [8.764, 4.126, 21.905], [7.027, 6.98, 23.914], [1.77, 4.124, 21.903], [1.797, 9.376, 16.405], [0.015, 4.172, 23.859], [3.518, 4.175, 23.86], [10.193, 4.898, 16.189], [5.247, 7.682, 18.246], [4.15, 3.682, 16.338], [7.585, 1.681, 14.705], [2.492, 2.83, 17.807], [8.81, 10.185, 14.517], [7.055, 6.328, 11.224], [8.998, 5.391, 11.166], [8.351, 9.072, 16.343], [0.027, 8.011, 19.57], [9.894, 1.827, 13.855], [0.718, 2.673, 16.379], [3.046, 6.335, 11.996], [6.536, 0.244, 16.279], [5.43, 7.806, 14.815], [5.366, 2.196, 15.158], [8.556, 10.359, 18.073], [9.394, 3.157, 12.069], [3.535, 2.728, 20.047], [2.665, 4.566, 13.183], [0.103, 6.65, 17.793]]}, "structure_after_r2SCAN": {"cell_angstrom": [10.5, 10.5, 29.0], "elements": "O Si O O Si O O O Si O O O Si Si O O Si O O Si Si Si O O O O O O O Si Si O O Si O Si Si O Si O O O O O O O Si O O Si O Si O Si O Si O O O Si O O O Si O O Si Si O O O O O O Hf O O Hf O Hf O Hf O O Hf O O O O O O Hf O O Hf Hf O O Hf O Hf O O O O O O Hf Hf Hf O Hf O Hf Hf O Hf O O O O Hf O O O Hf Hf O O Hf O O O Hf O O Hf O O O Hf O O O O Eu Eu O O Eu O Eu O O La O O O O O La O Eu Eu", "tags": "11101001111001111000000001101101110011010000100011111010011010010000101122212222121121212211212111112211211111222112112211221221122212111222122111111111111111111111", "positions_angstrom": [[0.544, 0.088, 15.121], [10.064, 0.136, 13.834], [6.01, 6.18, 9.032], [5.727, 4.44, 7.174], [3.261, 7.76, 11.34], [9.86, 3.636, 5.774], [4.069, 10.345, 7.512], [10.279, 7.584, 12.076], [4.815, 0.662, 15.379], [6.815, 3.807, 9.521], [4.224, 8.412, 12.459], [3.89, 1.062, 5.17], [5.192, 7.603, 5.958], [7.145, 2.157, 9.696], [1.711, 3.967, 9.348], [3.252, 5.766, 8.88], [1.641, 5.555, 8.97], [2.062, 2.992, 5.523], [9.553, 6.292, 5.932], [6.739, 4.906, 8.331], [4.602, 10.347, 5.967], [10.162, 10.208, 6.4], [0.714, 2.523, 7.71], [4.682, 3.587, 5.086], [3.867, 2.398, 7.429], [0.285, 10.085, 12.501], [2.733, 8.506, 14.683], [0.279, 1.008, 5.602], [8.717, 2.041, 9.002], [8.623, 8.736, 9.275], [3.622, 2.554, 5.809], [0.687, 6.202, 10.094], [4.712, 10.273, 14.02], [4.181, 8.743, 14.032], [6.201, 0.14, 6.135], [4.479, 6.776, 8.802], [10.322, 6.089, 11.463], [0.593, 1.793, 10.147], [4.22, 1.172, 8.454], [3.106, 1.452, 9.587], [7.399, 4.626, 5.198], [4.439, 8.884, 5.26], [8.222, 4.952, 7.645], [5.248, 6.187, 5.163], [5.795, 1.419, 9.021], [1.017, 6.368, 7.639], [5.783, 4.693, 5.581], [9.318, 7.638, 8.268], [9.921, 9.363, 10.114], [2.081, 2.596, 10.202], [1.943, 8.68, 10.996], [0.369, 8.938, 11.376], [7.818, 3.647, 13.782], [8.778, 4.847, 6.098], [7.397, 1.918, 11.262], [7.301, 9.563, 6.637], [8.658, 9.953, 5.859], [2.484, 2.964, 11.673], [0.399, 4.979, 12.476], [10.303, 7.266, 7.023], [4.246, 5.329, 14.785], [10.142, 0.188, 7.954], [4.367, 7.405, 7.328], [5.583, 6.245, 14.706], [7.586, 9.566, 8.24], [0.325, 8.695, 6.369], [10.347, 1.604, 8.721], [0.586, 2.57, 6.094], [6.351, 6.165, 13.305], [6.732, 8.081, 6.235], [7.667, 8.192, 10.417], [4.32, 7.792, 10.041], [8.519, 8.966, 21.545], [5.02, 6.243, 21.745], [1.52, 7.717, 23.13], [6.678, 4.9, 19.896], [3.261, 1.321, 23.554], [-0.234, -0.119, 22.024], [5.013, 3.714, 21.548], [-0.234, 5.13, 22.031], [4.854, 4.783, 17.904], [5.022, 7.716, 23.135], [3.287, 4.899, 19.925], [-0.2, 4.855, 19.907], [6.767, -0.121, 22.032], [5.004, -0.376, 18.149], [6.765, 1.319, 23.559], [10.239, 10.052, 19.952], [-0.23, 9.012, 23.498], [1.517, 6.242, 21.742], [7.018, 2.406, 19.269], [8.681, 3.643, 19.426], [1.516, 0.993, 21.738], [6.662, 5.869, 15.908], [8.514, 2.466, 23.135], [1.398, 8.874, 19.462], [-0.286, 8.114, 15.994], [3.199, -0.365, 19.937], [6.688, 0.784, 18.085], [2.048, 3.346, 14.923], [1.514, 2.465, 23.132], [6.773, 9.012, 23.508], [8.206, 7.387, 17.696], [1.742, 4.964, 17.862], [3.269, 6.573, 23.554], [8.015, 2.334, 16.189], [4.984, 2.115, 17.821], [5.065, 3.447, 19.459], [8.049, 4.25, 15.703], [3.277, 6.252, 18.384], [-0.234, 1.318, 23.555], [3.267, 5.13, 22.029], [8.518, 6.243, 21.744], [3.297, 0.868, 18.305], [1.55, 3.574, 19.335], [8.516, 0.996, 21.742], [6.66, 6.178, 18.272], [6.788, 7.636, 19.708], [3.272, 9.015, 23.506], [-0.229, 6.57, 23.559], [8.196, 4.751, 17.808], [8.581, 8.822, 19.397], [5.025, 8.964, 21.549], [5.017, 0.992, 21.745], [-0.265, 2.672, 18.662], [8.52, 7.716, 23.132], [6.766, 5.128, 22.033], [1.898, 7.561, 17.507], [3.185, 7.644, 19.773], [3.266, -0.121, 22.028], [6.757, 3.761, 23.509], [1.523, 8.964, 21.545], [3.443, 0.552, 16.186], [5.014, 2.467, 23.134], [6.824, -0.304, 19.871], [1.612, -0.362, 17.834], [5.015, 8.7, 19.52], [8.508, 3.716, 21.551], [6.771, 6.569, 23.56], [1.514, 3.714, 21.548], [1.453, 9.032, 16.125], [-0.241, 3.761, 23.505], [3.262, 3.764, 23.506], [9.908, 4.639, 15.75], [4.982, 7.32, 17.945], [3.811, 3.48, 16.201], [7.284, 1.51, 14.164], [2.173, 2.464, 17.608], [8.598, 10.003, 14.152], [6.821, 6.48, 11.281], [8.814, 5.53, 11.145], [7.952, 8.744, 15.948], [-0.211, 7.671, 19.238], [9.714, 1.716, 13.667], [0.372, 2.402, 16.166], [2.972, 6.264, 11.762], [6.292, 0.176, 15.981], [5.298, 7.874, 14.881], [5.149, 2.18, 14.871], [8.28, 10.037, 17.721], [9.29, 3.246, 12.008], [3.309, 2.369, 19.76], [2.513, 4.567, 13.157], [-0.171, 6.252, 17.454]]}, "run_times": ["melt and quench of 2 cells with the learned potential PET-MAD, 64 runs (164 atoms): 1,841 to 7,386 s each on 4 vCPUs (AMD EPYC, Intel Xeon).", "r²SCAN relaxation in VASP, 128 runs (164 atoms): 1,684 to 7,032 s each on 16 vCPUs (AMD EPYC, Intel Xeon).", "HSE06 single point in VASP, 4 runs (164 atoms): 1,469 to 5,395 s each on 16 vCPUs (AMD EPYC, Intel Xeon)."]}